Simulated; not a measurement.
{"formula": "CoSnTeO6", "space_group": "P-31c", "property": "band gap", "method": {"name": "HSE06, without phonons or spin–orbit coupling, but for the values that name the coupling", "program": "dft", "known_error": "In our tests on 44 magnetic insulators of 3d metals, HSE06 missed the measured gap, mostly an edge of absorption, by 0.7 eV on average, and was usually too wide."}, "notes": ["Excitations within a partly filled d shell can absorb light far below this gap.", "That is with the moments along c, and is only an estimate, since a magnet's band edges may be other states in the two methods.", "The remaining notes are on the crystal's structure and ground state.", "r²SCAN+U can choose the wrong magnetic order, or give one to a crystal that really has none."], "values": {"band_gap_eV": 3.09, "gap_type": "indirect", "valence_top_at": "M", "conduction_bottom_at": "Γ", "least_direct_gap_eV": 3.2, "least_direct_gap_at": "Γ", "band_gap_with_spin_orbit_eV": 3.09, "sizes_of_the_largest_moments_within_atomic_spheres_μB": {"Co": 2.7}}, "structure": {"cell": {"a": 5.216, "c": 8.913}, "sites": [["Co", "2b", 0, 0, 0], ["Sn", "2c", "1/3", "2/3", 0.25], ["Te", "2d", "2/3", "1/3", 0.25], ["O", "12i", 0.0189, 0.3603, 0.631]], "relaxed_in": "r²SCAN+U (U = 2.3 eV on Co)", "starting_structure": "a calculated one from the Alexandria database"}, "ground_state": {"method": "r²SCAN+U", "program": "dft", "energy_above_hull_meV_per_atom": 63, "band_gap_eV": 2.26, "band_gap_with_spin_orbit_eV": 2.27, "magnetic_order": "antiferromagnetic"}, "notes_on_the_results": {"notes": ["Spin–orbit coupling doesn't change the gap in r²SCAN+U on this structure, and so is taken not to change HSE06's."]}, "run_times": {"this_property": ["HSE06 single point with band energies (18 atoms, 48 k-points, bands at 2 k-points, spin-polarised): 57 s on 16 vCPUs (AMD EPYC)."]}}